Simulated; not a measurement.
{"material": "amorphous Ta₆₀Hf₄₀ oxide", "family": "amorphous high-κ oxides", "design": {"base": "Ta", "second": "Hf", "second_percent": 40, "third": null, "third_percent": 0, "fourth": null, "fourth_percent": 0, "nitrogen": 0}, "nominal_atomic_percent": {"Hf": 12.12, "O": 69.7, "Ta": 18.18}, "method": "One cell of this glass, which learned potentials quenched from the melt and DFT then relaxed. One cell's values scatter about the glass's. Springs kept the hot anions from pairing. So fast a quench leaves more disorder than a real glass has, and the composition may really crystallise or unmix. VASP then calculated the cells in r²SCAN+rVV10 at one k-point, without spin. A cell counts as relaxed if no force is over 0.15 eV/Å. A learned potential proposes how the ions follow a strain or a field, and directions in which it slides are pinned. That can leave one cell's modulus a fifth too high. The moduli are Voigt's averages, an upper bound. Neighbours are counted within 1.32 times the cation's usual distance to its three nearest anions, and their means are over the cations. The mean bond length averages each kind of bond's median. The formation energy is from the elements' crystals and molecules, whose runs had their own cutoff and k-meshes, with no correction. The electrons' responses are plain r²SCAN's. The spectrum is of independent electrons on a finer mesh, with the empty bands raised by HSE06's shift. Tauc's line is fitted where α is 30,000 to 200,000 per cm, and no gap is given where it ends well below the cells' lowest transitions. The index is at 633 nm, from ε∞ in a finite field, with that spectrum's dispersion.", "check_against_measurements": {"summary": "Against measurements on dense films and bulk glasses of oxides and oxynitrides, this method's mean error, and its root-mean-square error in a change, were: density 1% low and 5% (45 cases); Young's modulus 18% low and 21% (29 cases); index 1% high and 3% (34 cases); dielectric constant κ 3% low and 37% (76 cases); Tauc gap 13% low and 23% (31 cases, and 1 with no value). Over amorphous materials of all sorts, they were 1% high and 2% for 50 bond lengths, and 1% high and 13% for 53 coordination numbers. No formation energy or thermal conductivity was compared.", "properties": {"density": {"bar": "met", "least_change_taken_as_resolved": "12%"}, "Young's modulus": {"bar": "missed, with an error in a change of 21% (23% among films), against a bar of 11% and 64% for predicting no change", "least_change_taken_as_resolved": "26%"}, "refractive index": {"bar": "missed, with an error in a change of 4.1% among films, against a bar of 3.5% and 19% for predicting no change", "least_change_taken_as_resolved": "7%"}, "dielectric constant κ": {"bar": "missed, with an error in a change of 37% (45% among films), against a bar of 15% and 90% for predicting no change", "least_change_taken_as_resolved": "57%"}, "Tauc gap": {"bar": "missed, with an error in a change of 23%, against a bar of 9% and 39% for predicting no change", "least_change_taken_as_resolved": "26%"}, "mean bond length": {"bar": "missed, with an error in a change of 2.7% among films, against a bar of 2% and 22% for predicting no change", "least_change_taken_as_resolved": "4%"}, "mean coordination number": {"bar": "missed, with an error in a change of 13% (15% among films), against a bar of 10% and 69% for predicting no change", "least_change_taken_as_resolved": "17%"}}}, "atoms_in_the_cell": {"Hf": 12, "O": 69, "Ta": 18}, "density_g_per_cm3": 7.967, "youngs_modulus_gpa": 113.039, "mean_coordination": 5.8, "mean_bond_length_angstrom": 2.019, "formation_energy_ev_per_atom": -3.274, "static_dielectric_constant": 15.112, "refractive_index": 2.057, "tauc_gap_ev": 4.892, "bulk_modulus_gpa": 102.521, "shear_modulus_gpa": 42.94, "electronic_dielectric_constant": 4.083, "hse06_gap_between_levels_at_gamma_ev": 4.866, "failures": [], "structure_from_the_learned_potential": {"cubic_cell_side_angstrom": 11.129, "positions_angstrom": {"Hf": [[10.377, 4.169, 4.426], [8.377, 3.633, 1.63], [3.987, 5.79, 9.167], [2.855, 5.282, 3.521], [9.933, 9.593, 4.045], [6.253, 1.172, 0.157], [10.224, 0.956, 6.757], [9.863, 3.05, 9.887], [1.763, 2.326, 8.229], [0.703, 7.192, 4.873], [1.738, 8.193, 10.274], [7.21, 10.941, 5.925]], "O": [[6.747, 2.584, 1.376], [8.271, 1.579, 10.428], [10.111, 2.618, 0.781], [10.176, 1.346, 8.812], [0.602, 4.91, 0.684], [10.949, 10.238, 7.495], [5.244, 7.391, 8.686], [7.959, 6.903, 9.936], [6.799, 9.029, 7.029], [9.557, 7.939, 5.681], [5.314, 0.376, 6.621], [5.575, 1.752, 9.414], [10.632, 7.735, 3.249], [0.768, 5.528, 3.45], [6.383, 10.902, 1.621], [4.199, 2.097, 4.906], [7.744, 9.334, 4.671], [0.563, 2.753, 3.691], [5.708, 10.658, 4.256], [7.064, 5.14, 2.255], [2.581, 7.083, 4.352], [3.876, 9.428, 1.677], [6.779, 6.827, 4.858], [2.773, 0.828, 9.095], [8.393, 4.583, 4.914], [1.008, 1.393, 6.734], [1.968, 6.406, 9.058], [10.881, 11.082, 2.906], [9.223, 2.457, 3.124], [7.861, 6.218, 7.427], [5.883, 4.949, 9.525], [3.932, 5.235, 7.301], [11.011, 5.527, 5.932], [1.516, 1.657, 1.224], [1.906, 10.016, 0.147], [3.167, 4.213, 10.292], [0.648, 9.28, 5.019], [6.202, 7.951, 2.506], [10.955, 7.686, 9.469], [4.183, 0.894, 0.513], [4.854, 4.86, 4.273], [2.836, 3.993, 1.961], [2.182, 9.192, 8.586], [8.25, 0.267, 7.624], [9.808, 10.017, 10.697], [4.363, 6.355, 2.229], [9.684, 4.985, 2.566], [1.078, 7.449, 0.945], [8.244, 3.557, 8.202], [2.885, 10.524, 6.091], [0.795, 2.88, 9.956], [9.478, 7.217, 0.848], [3.684, 2.497, 7.431], [4.87, 10.101, 8.846], [3.561, 7.295, 10.797], [9.865, 2.846, 6.05], [7.392, 1.772, 5.5], [8.671, 9.65, 2.384], [8.439, 4.336, 10.767], [6.014, 8.42, 11.015], [1.447, 4.238, 7.652], [9.343, 11.094, 5.265], [6.977, 10.664, 10.132], [1.045, 7.56, 6.888], [8.314, 9.074, 8.954], [2.578, 4.231, 5.144], [3.016, 0.144, 3.239], [10.28, 5.001, 8.909], [6.072, 3.929, 6.426]], "Ta": [[10.91, 6.417, 1.827], [7.872, 3.392, 6.237], [10.861, 1.726, 2.416], [6.25, 8.877, 9.106], [1.899, 3.634, 0.398], [8.735, 11.105, 9.488], [4.014, 0.295, 4.838], [2.764, 0.081, 1.287], [4.656, 7.938, 1.068], [7.642, 5.201, 9.187], [5.982, 6.042, 3.337], [4.178, 3.829, 6.066], [4.482, 0.792, 8.341], [1.388, 9.506, 6.925], [6.91, 9.693, 2.867], [9.413, 8.157, 10.328], [0.515, 5.767, 7.873], [7.827, 7.617, 6.189]]}}, "structure_relaxed_by_dft": {"cubic_cell_side_angstrom": 11.067, "positions_angstrom": {"Hf": [[10.326, 4.173, 4.404], [8.345, 3.625, 1.657], [4.014, 5.776, 9.119], [2.804, 5.271, 3.555], [9.824, 9.526, 3.955], [6.325, 1.12, 0.034], [10.1, 0.96, 6.578], [9.85, 3.056, 9.854], [1.53, 2.142, 8.215], [0.706, 7.24, 4.926], [1.727, 8.148, 10.167], [7.12, 10.906, 5.834]], "O": [[6.801, 2.502, 1.276], [8.418, 1.501, 10.226], [10.066, 2.616, 0.806], [10.366, 1.51, 8.6], [0.652, 4.894, 0.759], [10.542, 10.171, 7.676], [5.249, 7.367, 8.605], [7.872, 6.896, 9.894], [6.769, 9.052, 6.973], [9.485, 7.862, 5.547], [5.261, 0.405, 6.577], [5.556, 1.753, 9.286], [10.681, 7.778, 3.209], [0.746, 5.539, 3.487], [6.408, 10.815, 1.51], [4.082, 2.063, 4.877], [7.665, 9.267, 4.602], [0.599, 2.758, 3.705], [5.654, 10.605, 4.176], [6.972, 5.034, 2.29], [2.581, 7.086, 4.399], [3.93, 9.401, 1.709], [6.638, 6.809, 4.88], [2.701, 0.857, 9.158], [8.335, 4.6, 4.912], [1.031, 0.861, 6.689], [2.003, 6.376, 8.961], [10.799, 11.013, 2.861], [9.212, 2.485, 3.156], [7.829, 6.194, 7.382], [5.876, 4.911, 9.475], [3.868, 5.157, 7.291], [10.966, 5.536, 5.942], [1.549, 1.656, 1.242], [1.963, 9.942, 0.148], [3.244, 4.27, 10.334], [0.545, 9.351, 5.077], [6.19, 7.841, 2.464], [10.897, 7.522, 9.384], [4.255, 0.871, 0.485], [4.766, 4.808, 4.317], [2.858, 3.923, 2.054], [2.045, 9.306, 8.557], [8.222, 0.392, 7.501], [9.898, 9.901, 10.586], [4.288, 6.325, 2.246], [9.625, 5.006, 2.58], [1.063, 7.441, 0.887], [8.198, 3.523, 8.15], [2.911, 10.355, 6.085], [0.84, 2.884, 10.003], [9.401, 7.132, 0.87], [3.469, 2.403, 7.374], [4.878, 10.07, 8.855], [3.551, 7.298, 10.699], [9.853, 2.859, 6.013], [7.345, 1.793, 5.383], [8.604, 9.518, 2.3], [8.404, 4.31, 10.732], [6.005, 8.407, 10.957], [1.301, 4.1, 7.682], [9.206, 11.057, 5.124], [7.126, 10.585, 9.962], [0.946, 7.644, 6.915], [8.368, 8.966, 8.817], [2.462, 4.218, 5.173], [2.938, 0.11, 3.219], [10.16, 5.008, 8.9], [5.977, 3.843, 6.421]], "Ta": [[10.877, 6.405, 1.838], [7.781, 3.388, 6.208], [10.847, 1.729, 2.408], [6.287, 8.837, 9.049], [1.97, 3.626, 0.448], [8.915, 10.97, 9.261], [3.945, 0.245, 4.815], [2.81, 0.082, 1.262], [4.64, 7.888, 1.058], [7.638, 5.172, 9.141], [5.895, 5.972, 3.356], [4.056, 3.742, 6.057], [4.391, 0.783, 8.293], [1.182, 9.686, 6.957], [6.836, 9.609, 2.797], [9.395, 8.07, 10.285], [0.494, 5.746, 7.858], [7.767, 7.598, 6.143]]}}, "run_times": ["melt and quench on the learned potential PET-MAD-S 1.6 (with VASP's single points, to correct its pressure), 6 runs (99 atoms): 3,918 to 11,930 s each on 4 vCPUs (AMD EPYC, Intel Xeon).", "r²SCAN+rVV10 relaxation in VASP, 6 runs (99 atoms): 407 to 1,734 s each on 16 vCPUs (AMD EPYC, Intel Xeon).", "r²SCAN response to a field in VASP, 4 runs (99 atoms): 986 to 2,959 s each on 16 vCPUs (AMD EPYC, Intel Xeon).", "r²SCAN+rVV10 force constants in VASP, 4 runs (99 atoms): 573 to 1,323 s each on 16 vCPUs (AMD EPYC, Intel Xeon).", "r²SCAN+rVV10 elastic constants in VASP, 5 runs (99 atoms): 855 to 2,000 s each on 16 vCPUs (AMD EPYC, Intel Xeon).", "HSE06 levels in VASP, 4 runs (99 atoms): 270 to 318 s each on 16 vCPUs (AMD EPYC).", "r²SCAN optical spectrum in VASP, 4 runs (99 atoms): 455 to 3,308 s each on 16 vCPUs (AMD EPYC, Intel Xeon).", "r²SCAN+rVV10 elastic constants in VASP, with no result: 1,733 s on 16 vCPUs (AMD EPYC)."]}